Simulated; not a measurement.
{"formula": "TiRu", "space_group": "Pm-3m", "property": "shifts of the vibrations at Γ with pressure", "method": {"name": "harmonic modes at Γ, from force constants by perturbation theory in r²SCAN, in cells with 2% less and more volume, with the shape and atoms relaxed", "program": "The DFT code, with our own scripts for the modes and their slopes", "known_error": "In our only test on a metal, Sb, the slope was nearly twice the measured one, while in 14 insulators without moments, half of 62 measured slopes, all under 10 cm⁻¹ per GPa, were met within 0.4."}, "notes": ["A Grüneisen parameter is −d ln ν/d ln V, and a slope is that times the frequency over the bulk modulus, both at zero pressure and 0 K.", "In our tests, two codes' Grüneisen parameters differed by up to 0.15 for lines above 170 cm⁻¹, and mostly by up to 0.4 for those from 90 to 150, and none under 90 was compared.", "The k-points can move a metal's low modes far: in our tests a denser mesh raised one by half in one metal, and made a large imaginary one real in another."], "caution": "Some of these results are doubtful; see the notes after them.", "values": {"highest_mode_slope_cm-1_per_GPa": 2.3, "highest_mode_gruneisen_parameter": 2.35, "least_gruneisen_parameter_of_modes_from_50_cm-1": 2.35, "modes": [{"frequency_cm-1": 227, "symmetry": "T1u", "allowed_in": "infrared", "gruneisen_parameter": 2.35, "slope_cm-1_per_GPa": 2.3, "kinetic_energy_and_motion": "Ti 68%, Ru 32%"}], "bulk_modulus_GPa": 230}, "structure": {"cell": {"a": 3.066}, "sites": [["Ti", "1a", 0, 0, 0], ["Ru", "1b", 0.5, 0.5, 0.5]], "relaxed_in": "r²SCAN", "starting_structure": "a measured one from the Crystallography Open Database"}, "ground_state": {"method": "r²SCAN", "program": "dft", "energy_above_hull_meV_per_atom": 0, "magnetic_order": "none"}, "notes_on_the_results": {"notes": ["If it's really a metal, free electrons largely hide the infrared lines.", "A separate calculation of its harmonic spectrum, by frozen waves, found no imaginary mode at its own wavevectors."]}, "run_times": {"this_property": ["r²SCAN relaxation in a fixed cell, 3 runs (2 atoms, 6,750 k-points, 1 step): 11 to 13 s each on 4 vCPUs (AMD EPYC), summing to 36 s.", "r²SCAN DFPT Γ-point phonons with their ground state, 3 runs (2 atoms, 6,750 k-points): 34 to 36 s each on 16 vCPUs (AMD EPYC), summing to 1.8 min.", "Together these used 30 vCPU-minutes."]}}